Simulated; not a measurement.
{"formula": "Sc4AuIn3", "space_group": "P4/mmm", "property": "plasma frequency and Fermi velocity", "method": {"name": "r²SCAN", "program": "The DFT code and BoltzTraP2 26.3.1", "known_error": "In our tests on 28 metals, its plasma frequencies missed the measured ones by 13% in the median and were mostly too high, most of all in the magnets Fe and FeSn, at 1.7 and 2.6 times the measured."}, "notes": ["BoltzTraP2 interpolated the bands from 795 irreducible k-points. The sums over the Fermi surface are at 300 K, without spin–orbit coupling. The plasma frequency is Drude's, unscreened. All electrons are taken to have one mean free path λ, which isn't calculated. Correlations that make electrons heavier are left out.", "These are the figures of the magnetic order that is given, and can change much with that order."], "caution": "The crystal's structure or ground state is in some doubt; see the notes after the results.", "values": {"plasma_frequency_eV": 3.78, "rms_fermi_velocity_1e5_m_per_s": 4.44, "resistivity_times_mean_free_path_1e-16_ohm_m2": 17.2, "lowest_plasma_frequency_eV": 3.57, "highest_plasma_frequency_eV": 4.18, "resistivity_times_mean_free_path_along_best_axis_1e-16_ohm_m2": 14.2, "resistivity_times_mean_free_path_along_worst_axis_1e-16_ohm_m2": 19.2}, "structure": {"cell": {"a": 3.279, "c": 16.118}, "sites": [["Sc", "2g", 0, 0, 0.1091], ["Sc", "2g", 0, 0, 0.3694], ["Au", "1c", 0.5, 0.5, 0], ["In", "1d", 0.5, 0.5, 0.5], ["In", "2h", 0.5, 0.5, 0.2391]], "relaxed_in": "r²SCAN", "starting_structure": "a calculated one from the Alexandria database"}, "ground_state": {"method": "r²SCAN", "program": "dft", "energy_above_hull_meV_per_atom": 27, "magnetic_order": "antiferromagnetic", "kind_of_order_is_decided_in_this_method": false}, "notes_on_the_results": {"notes": ["The plasma frequency is 3.57 eV in the ab plane and 4.18 along c, with a root mean square of 3.78. On their own k-mesh, these sums have 0.60 states per eV and atom at the Fermi level.", "The resistivity times λ is 19.2 × 10⁻¹⁶ Ω m² in the ab plane and 14.2 along c, with a harmonic mean of 17.2.", "The remaining notes are on the crystal's structure and ground state.", "The magnetic order is undecided, since the lowest states are too close to rank with confidence. DFT often gives a metal weak moments that the real one lacks, so this one's may not be real."]}, "run_times": {"this_property": ["r²SCAN single point with band energies, 7 runs (8 atoms, 484 k-points, spin-polarised): from 19 s (bands at 56 k-points) to 55 s (bands at 795 k-points) on 16 vCPUs (AMD EPYC), summing to 4.2 min.", "BoltzTraP2, band interpolation and Boltzmann transport, 4 runs (8 atoms, 14 bands): from 10 s (56 irreducible k-points) to 25 s (795 irreducible k-points) on 4 vCPUs (AMD EPYC), summing to 63 s.", "Together these used 71 vCPU-minutes."]}}